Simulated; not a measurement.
{"formula": "La10Sn4N3", "space_group": "I4/mmm", "property": "optical response and colour of a metal", "method": {"name": "r²SCAN", "program": "dft", "known_error": "In our tests on 21 metals, its reflectance near 633 nm missed the measured one by 4 percentage points in the median, but by 19 to 28 in copper, TiN and AuAl₂, and in an earlier test by 38 in VN."}, "notes": ["The spectrum is that of independent particles, without local fields or spin–orbit coupling. The free electrons' damping isn't calculated, but taken as 0.1 eV. The transitions between bands are smeared by 0.1 eV, and their lifetimes, which would smooth peaks and dips, are left out.", "A reflectance is a flat surface's at normal incidence, and the colour is that of its mirror reflection in daylight. They and ε are means over polarisations. The film is free-standing and has that mean ε, and the sunlight is AM1.5G. The sphere is far smaller than the wavelength, and a value for a range is a mean over photon energy.", "r²SCAN misplaces the f levels of La, so the transitions from or to them are unreliable.", "The lowest plasmon is taken as the first energy at which ε₁ rises through zero with an ε₂ under 2, or under 5 if that zero is sharp. The strongest peak of energy loss can lie far higher. Over 8 eV ε₁ often grazes zero, so the plasmon can be many eV wide, and another zero could have counted. Its energy hasn't been tested against measurement."], "structure": {"cell": {"a": 5.081, "c": 37.095}, "sites": [["La", "4c", 0, 0.5, 0], ["La", "4e", 0, 0, 0.0678], ["La", "4e", 0, 0, 0.2106], ["La", "8g", 0, 0.5, 0.1368], ["Sn", "4e", 0, 0, 0.301], ["Sn", "4e", 0, 0, 0.4317], ["N", "2a", 0, 0, 0], ["N", "4e", 0, 0, 0.1423]], "relaxed_in": "r²SCAN", "starting_structure": "a calculated one from the Alexandria database"}, "values": {"unscreened_plasma_energy_of_free_electrons_eV": 2.77, "least_unscreened_plasma_energy_over_polarisations_eV": 1.6, "polarisation_of_plasmon_and_onset": "across c", "lowest_plasmon_eV": 11.25, "interband_onset_eV": null, "reflectance_percent": {"450 nm": 41, "550 nm": 45, "633 nm": 43, "650 nm": 43}, "permittivity_at_633_nm": {"ε1": 4.5, "ε2": 14}, "interband_ε2": {"0.5 eV": 42, "0.75 eV": 23, "1 eV": 14, "1.25 eV": 12, "1.5 eV": 15, "2 eV": 14, "3 eV": 11, "5 eV": 8.3}, "colour_CIELAB": {"L*": 72, "a*": 0, "b*": 3, "C*": 3}, "sunlight_absorbed_by_an_opaque_piece_percent": 53, "daylight_through_a_10_nm_film_percent": 33, "width_of_hyperbolic_range_eV": 0.0, "absorption_of_a_small_sphere_in_water_um2_per_um3": {"400 to 700 nm": 18, "700 to 1350 nm": 8.0}, "mean_interband_ε2_from_800_to_2500_nm": 19}, "ground_state": {"method": "r²SCAN", "program": "dft", "energy_above_hull_meV_per_atom": 7, "magnetic_order": "none"}, "notes_on_the_results": {"notes": ["The free electrons' plasma energy is 2.77 eV (3.2 across c and 1.6 along c). The plasmon is given for light polarised across c, where the crystal conducts best. That polarisation's ε₁ first rises through zero at 1.14 eV, but with an ε₂ of 11 that is too damped to count as a plasmon. The lowest zero that is sharp, or has little loss, is the plasmon at 11.25 eV.", "Up to 8 eV, the mean ε₂ of the transitions between bands has a local peak of 15 at 1.6 eV. For light polarised across c, the ε₂ of the transitions between bands is already over 1 at 0.3 eV, the lowest energy that is looked at, so no onset is given. A clear window, in which it stays under 1 just above the plasmon, is looked for only where the plasmon lies under 5 eV.", "At 633 nm, depending on the polarisation, it reflects 42% across c and 46% along c, a contrast of 4 points.", "Between 0.5 and 5 eV, a small sphere of it in water absorbs with its most prominent peak at 1.12 eV, where its cross-section for each volume is 8.8 μm² per μm³ and ε is −0.73 + 11i for the polarisation that absorbs most. By 5 eV that cross-section has risen further, to 56. The sphere's plasmon needs ε₁ near −3.5 and a small ε₂.", "From 4.73 eV to 5.09 eV, ε₁ is negative for one polarisation and positive for another, and that is the widest of several such stretches. But to count as hyperbolic it has to be larger in size than ε₂ in both, and no such range is 0.05 eV wide. Within that stretch it comes nearest at 4.90 eV, where ε is −0.58 + 8.3i across c and 0.64 + 8.7i along c."]}, "run_times": {"this_property": ["r²SCAN single point with independent-particle optics (17 atoms, 144 k-points, 347 bands, k·p interpolation between the k-points): 7.0 min on 4 vCPUs (AMD EPYC)."]}}